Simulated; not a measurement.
{"formula": "Lu0.75Tb0.25VO4", "space_group": "I4_1/amd", "property": "random alloy", "of": {"alloy": "Lu1-xTbxVO4", "x": 0.25}, "method": {"name": "r²SCAN on a special quasirandom cell of 96 atoms, at 0 K and without the entropy of mixing; the gap is HSE06's without spin–orbit coupling, self-consistent on one k-point, plus what a dense mesh adds in the end members, and with degenerate band edges averaged", "program": "Our DFT code, and icet 4.0 for the arrangement"}, "notes": ["A point with no name holds a band edge of an end member, and in the alloy may lie on a valley's slope.", "In our tests two codes' mixing energies differed by up to 1.3 meV per atom, which here would be 0.04 eV in the interaction parameter.", "Holding 4f in the core leaves false steps in volume: in our tests on insulators it was about 2% too large with Pr or Nd and 1 to 2% too small with Dy to Tm, against about 0.5% too large with La, Y or Lu. So the end members' difference in size, and the mixing energy that comes from it, can be far off where that difference is small.", "The cell holds only 4 Tb atoms, so it is a rough stand-in for a random alloy, above all for the bowing.", "The distances are means over each shared site's 8 nearest atoms.", "Tb is calculated as trivalent, with its 4f electrons held in the core, so their moment and levels are left out. Its PAW file is pslibrary's, regenerated with an added f projector that was set by agreement with VASP.", "Coordinates of k are in the reciprocal axes of the conventional cell."], "caution": "Some of these results are doubtful; see the notes after them.", "values": {"band_gap_eV": 4.48, "band_gap_with_spin_orbit_eV": null, "gap_type": null, "valence_top_at": "Γ", "conduction_bottom_at": "Γ", "gaps_to_the_conduction_edge_at_other_points_eV": {"near k = (0, 0, 0.2)": 4.64}, "bowing_at_this_x_eV": 0.02, "end_members_gaps_in_this_structure_eV": {"LuVO4": 4.48, "TbVO4": 4.49}, "mixing_energy_meV_per_atom": 1.1, "interaction_parameter_eV_per_shared_site": 0.035, "formation_energy_eV_per_atom": -3.262, "density_g_per_cm3": 6.12, "volume_Å3_per_atom": 12.92, "volume_above_vegards_law_percent": 0.0, "mean_nearest_neighbour_distances_Å": {"Lu–O": 2.33, "Tb–O": 2.37}}, "structure": {"origin_choice": 2, "cell": {"a": 7.053, "c": 6.234}, "sites": [[{"Lu": 0.75, "Tb": 0.25}, "4a", 0, 0.75, 0.125], ["V", "4b", 0, 0.25, 0.375], ["O", "16h", 0, 0.064, 0.2]], "relaxed_in": "r²SCAN", "starting_structure": "one between the relaxed LuVO4 and TbVO4, both begun in the structure of LuVO4, which is a measured one from the Crystallography Open Database"}, "ground_state": {"method": "r²SCAN", "program": "our DFT code", "energy_above_hull_meV_per_atom": 1}, "notes_on_the_results": {"notes": ["Those differ slightly, which adds to the error of any difference between the runs, and can by itself fail a check.", "The direct and indirect gaps are too close to tell which is the smaller.", "The gap with spin–orbit coupling isn't given, since our DFT code can't add it with the PAW data that hold the 4f electrons of Tb in the core.", "The structure is the supercell's average, in LuVO4's symmetry, and the atoms lie up to 0.05 Å from its sites. A learned potential took the relaxation's first steps, and DFT finished it.", "The formation energy is relative to hcp Lu (ferromagnetic in r²SCAN, unlike the real metal; the moments lower that metal by about 25 meV per Lu atom), hcp Tb (taken without spin, though weak 5d moments would lower that metal by about 20 meV per atom in r²SCAN with 4f frozen), bcc V and O₂ molecules.", "Holding 4f in the core leaves false steps in formation energy from one lanthanide to the next. In our tests against measurement, and relative to La₂O₃, the sesquioxides in plain r²SCAN are bound too weakly by 0.4 eV for each Pr, 0.25 for Nd and 0.1 for Sm, and too strongly by up to 0.1 for Tb to Er and 0.2 for Tm. Gd's and Lu's, with 4f in the valence, are 0.15 and 0.2 too weak on that scale. The steps are smaller in alloys. A frozen 4f shell overstates the lanthanides' contraction. In our r²SCAN tests against measured cells, insulators' volumes were typically 2% too large with Pr or Nd and 1 to 2% too small with Dy to Tm, against 0.5% too large with Y, La or Lu. Tb's filled 4f level can really lie above the anions' bands, and narrow the gap greatly. Tb₂O₃'s measured optical gap is 3.8 eV (quoted by Gillen et al., arXiv:1208.0503), while in our test HSE06 gave 5.1 with Tb's 4f shell frozen."], "on_the_method": {"known_error": "In our tests on 35 oxides of early transition metals to which it gave over 4 eV, HSE06's gap was always wider than the measured one, mostly an edge of absorption, by 1.0 eV on average."}}, "run_times": {"this_property": ["Our DFT code, r²SCAN single point, 2 runs (12 atoms): 7 s (4×4×4 k-mesh, spin-polarised) and 7 s (256 k-points) on 4 vCPUs.", "Our DFT code, r²SCAN relaxation (12 atoms, 4×4×4 k-mesh, 5 steps): 8 s on 4 vCPUs (AMD EPYC 9R45).", "Our DFT code, r²SCAN single point with band energies, 2 runs (12 atoms, 4×4×4 k-mesh): 4 s (bands at 4 k-points) and 6 s (bands at 60 k-points) on 4 vCPUs (AMD EPYC).", "The learned potential PET-OMat, first guess at the structure, which DFT may not use (12 atoms): 10 s on 4 vCPUs (AMD EPYC).", "Our DFT code, r²SCAN single point, 4 runs (12 atoms): from 7 s (4×4×4 k-mesh) to 11 s (256 k-points) on 4 vCPUs, summing to 35 s.", "Our DFT code, r²SCAN relaxation (12 atoms, 4×4×4 k-mesh, 6 steps): 12 s on 4 vCPUs (AMD EPYC).", "Our DFT code, r²SCAN relaxation (96 atoms, 2×2×2 k-mesh, 5 steps): 82 s on 16 vCPUs (AMD EPYC).", "Our DFT code, r²SCAN single point with band energies, 3 runs (12 atoms, 4×4×4 k-mesh): from 6 s (bands at 9 k-points) to 12 s (bands at 60 k-points) on 4 vCPUs (AMD EPYC), summing to 25 s.", "Our DFT code, r²SCAN single point with band energies (96 atoms, 1 k-point, bands at 5 k-points): 25 s on 16 vCPUs (AMD EPYC).", "The learned potential PET-OMat, relaxations of the shaken end members, with the choice of their supercell (96 atoms): 2.0 min on 4 vCPUs (AMD EPYC).", "Our DFT code, HSE06 single point with band energies, 2 runs (12 atoms, bands at 2 k-points): 9 s (32 k-points) and 13 s (2×2×2 k-mesh) on 16 vCPUs (AMD EPYC).", "Our DFT code, HSE06 single point with band energies, 2 runs (12 atoms, bands at 2 k-points): 23 s (2×2×2 k-mesh) and 28 s (32 k-points) on 16 vCPUs (AMD EPYC).", "icet and the learned potential PET-OMat, search for a special quasirandom structure, and its relaxation to start DFT from (96 atoms): 34 s on 4 vCPUs (AMD EPYC).", "Our DFT code, HSE06 single point with unfolded bands (96 atoms, 1 k-point, bands at 2 k-points): 18 min on 16 vCPUs (AMD EPYC).", "Together these used 6.0 vCPU-hours.", "Its runs, timed or not, include those on its pure end members."]}}